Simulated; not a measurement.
{"formula": "TlLa4Cl5", "space_group": "C2/m", "property": "relaxed structure and formation energy", "method": {"name": "r²SCAN+rVV10", "program": "our DFT code"}, "notes": ["DFT took every step of the relaxation. No distortion of lower symmetry was looked for, except any that an order of spins or orbitals brings, so the crystal may be unstable against one.", "The values with spin–orbit coupling rest on a further run, with no atom moved and the spins started along c. All the others leave it out. In our tests on six compounds, our DFT code and VASP differed by 0.01 eV per atom on average in the coupling's effect on the formation energy.", "The hull is built from a list of measured and predicted phases of these elements, in the same method. Most of those were relaxed by a learned potential and then loosely by DFT, which in a few left the potential's cell as it was.", "Without spin–orbit coupling, which lowers free atoms of Tl, Pb, Bi and Po, the cohesive energy is too high.", "A label such as La1 counts that element's sites, in the structure's order.", "Our list of phases has no other structure of this formula, so none was compared.", "Without a U, r²SCAN+rVV10 can turn an insulating oxide or halide with moments into a metal.", "r²SCAN+rVV10 can give a metal moments that are too large, or that the real one lacks, and can choose the wrong order."], "caution": "Some of these results are doubtful; see the notes after them.", "structure": {"cell": {"a": 18.292, "b": 4.044, "c": 8.823, "beta": 110.32}, "sites": [["La", "4i", 0.1812, 0, 0.0672], ["La", "4i", 0.5293, 0, 0.2833], ["Tl", "2a", 0, 0, 0], ["Cl", "2c", 0, 0, 0.5], ["Cl", "4i", 0.3563, 0, 0.2057], ["Cl", "4i", 0.3079, 0, 0.6786]], "relaxed_in": "r²SCAN+rVV10", "before_relaxation": {"source": "a guess, made by putting other elements into a known structure and scaling its cell", "space_group": "C2/m", "cell": {"a": 18.852, "b": 4.235, "c": 8.548, "beta": 104.67}, "sites": [["La", "4i", 0.1514, 0, 0.0944], ["La", "4i", 0.4978, 0, 0.223], ["Tl", "2a", 0, 0, 0], ["Cl", "2c", 0, 0, 0.5], ["Cl", "4i", 0.3295, 0, 0.1489], ["Cl", "4i", 0.3363, 0, 0.6558]]}}, "values": {"formation_energy_eV_per_atom": -1.966, "energy_above_hull_meV_per_atom": 98, "cohesive_energy_eV_per_atom": 4.55, "band_gap_eV": 0.0, "states_at_fermi_level_per_eV_per_atom": 0.13, "unenhanced_sommerfeld_coefficient_mJ_per_K2_per_mol_of_atoms": 0.3, "density_g_per_cm3": 5.09, "volume_Å3_per_atom": 30.6, "magnetic_order": "antiferromagnetic", "kind_of_order_is_decided_in_this_method": true, "net_moment_μB_per_formula_unit": 0.0, "formation_energy_with_spin_orbit_eV_per_atom": -1.983, "band_gap_with_spin_orbit_eV": 0.0, "states_at_fermi_level_with_spin_orbit_per_eV_per_atom": 0.09, "dimensions_of_bonding": 3, "is_polar": false, "nearest_neighbours_Å": {"La–Cl": 2.88, "Tl–La": 3.11}, "neighbours": {"La1": "5 Cl (2 at 2.97, 1 at 3.01 and 2 at 3.03 Å), 1 Tl at 3.16 Å and 2 La at 3.73 Å", "La2": "4 Cl (1 at 2.88, 2 at 2.96 and 1 at 3.00 Å) and 2 Tl at 3.11 Å [LaCl₄, with angles of 75, 86, 110 and 174°]", "Tl": "6 La (4 at 3.11 and 2 at 3.16 Å) [octahedron, angles 81 to 99°]", "Cl1": "4 La at 2.96 Å", "Cl2": "4 La (1 at 3.00, 1 at 3.01 and 2 at 3.03 Å)", "Cl3": "3 La (1 at 2.88 and 2 at 2.97 Å)"}, "lowest_mixture_of_other_formulas": [{"formula": "LaCl3", "space_group": "P6_3/m", "share_of_atoms": 0.467, "formation_energy_eV_per_atom": -2.871, "structure_is_from": "the Materials Project"}, {"formula": "La5Tl3Cl", "space_group": "P6_3/mcm", "share_of_atoms": 0.3, "formation_energy_eV_per_atom": -0.893, "structure_is_by_analogy": true}, {"formula": "LaCl", "space_group": "P6_3/mmc", "share_of_atoms": 0.233, "formation_energy_eV_per_atom": -1.954, "structure_is_by_analogy": true}], "energy_above_that_mixture_meV_per_atom": 98}, "notes_on_the_results": {"notes": ["The states at the Fermi level are averaged over about 0.1 eV. Its bands overlap so little that this average may be what gives it most of them, so they and the Sommerfeld coefficient are only rough.", "The crystal's relaxation moved far from the starting structure.", "Through its 5 Cl, La1 shares edges with 4 La, and corners with 5 La (La–Cl–La 96 to 170°). Through its 4 Cl, La2 shares an edge with 1 La, and corners with 9 La (La–Cl–La 86 to 180°). That count leaves out Tl.", "Started from a learned potential's guess instead, DFT relaxes the crystal into another form, which isn't clearly lower.", "The formation energy is relative to hcp Tl, double hcp La and Cl₂ molecules.", "It has no gap, as the valence and conduction bands overlap, by at least 0.13 eV.", "With spin–orbit coupling it has no gap, as the valence and conduction bands overlap by at least 0.07 eV. Without it there is none, as they overlap by at least 0.13 eV. The two overlaps come from different k-points, so a change in them needn't all be the coupling's."], "on_the_method": {"known_error": "On compounds with a large volume per atom in our tests, it missed measured formation enthalpies by 0.06 eV per atom and volumes by 1.7% on average. Its competing phases and elements may have used any of our builds. Put on one zero, their energies agreed within 0.13 meV per atom in nine of ten, but about one magnetic run in fifty ended in another state."}}, "run_times": {"relaxation_and_ground_state": ["The learned potential PET-MAD, first guess at the structure, which DFT may not use (10 atoms): 32 s on 4 vCPUs (Intel Xeon).", "Our DFT code, r²SCAN+rVV10 single point, 8 runs (10 atoms): from 11 s (36 k-points, spin-polarised) to 38 s (96 k-points, spin-polarised, light settings) on 4 vCPUs, summing to 3.0 min.", "Our DFT code, r²SCAN+rVV10 single point, 21 runs (spin-polarised): from 4 s (20 atoms, 40 k-points, light settings) to 56 s (10 atoms, 405 k-points) on 16 vCPUs, summing to 5.6 min.", "Our DFT code, r²SCAN+rVV10 relaxation, 11 runs: from 15 s (20 atoms, 36 k-points, spin-polarised, 5 steps) to 85 s (20 atoms, 144 k-points, spin-polarised, 4 steps) on 16 vCPUs, summing to 6.9 min.", "Our DFT code, r²SCAN+rVV10 single point with band energies, 3 runs (10 atoms, 405 k-points, spin-polarised): from 37 s (bands at 225 k-points) to 87 s (bands at 32 k-points) on 16 vCPUs, summing to 3.2 min.", "Our DFT code, r²SCAN+rVV10 single point with density of states (10 atoms, 80 k-points, 640-point k-mesh for the density of states, spin-polarised): 90 s on 16 vCPUs (Intel Xeon).", "Our DFT code, r²SCAN+rVV10+SOC single point with density of states (10 atoms, 80 k-points, 640-point k-mesh for the density of states): 4.6 min on 16 vCPUs (Intel Xeon).", "Our DFT code, r²SCAN+rVV10+SOC single point with band energies (10 atoms, 80 k-points, bands at 13 k-points): 78 s on 16 vCPUs (Intel Xeon).", "Together these used 6.4 vCPU-hours."]}}